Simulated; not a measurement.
{"formula": "TiCl2", "space_group": "P-3m1", "property": "relaxed structure and ground state", "method": {"name": "PBEsol", "program": "VASP 6.6.1", "in_general": "The crystal is relaxed with density functional theory in VASP, a plane-wave PAW code, using PBEsol, a GGA functional, with spin. DFT starts from a learned potential's guess (PET-MAD or PET-OMat) where that lies near the starting structure, and from the starting structure too where the guess goes far. A few collinear magnetic orders are tried wherever a moment survives, and the relaxation keeps the starting symmetry unless such an order lowers it. All this is at 0 K, for perfectly ordered crystals, without zero-point energy, spin–orbit coupling, a Hubbard U or long-range dispersion forces. VASP gives the energies, forces and stresses, and our own optimiser moves the atoms and the cell, with the stress corrected for the finite cutoff."}, "values": {"volume_Å3_per_atom": 20.32, "density_g_per_cm3": 3.24, "formation_energy_eV_per_atom": -1.55, "band_gap_eV": 0.0, "magnetic_order": "none"}, "structure": {"cell": {"a": 3.213, "c": 6.82}, "sites": [["Ti", "1a", 0, 0, 0], ["Cl", "2d", "1/3", "2/3", 0.2336]], "relaxed_in": "PBEsol", "starting_structure": "a calculated one from the Materials Project", "before_relaxation": {"space_group": "P-3m1", "cell": {"a": 3.527, "c": 6.824}, "sites": [["Ti", "1a", 0, 0, 0], ["Cl", "2d", "1/3", "2/3", 0.2195]]}}, "measured": ["Measured at an unlisted temperature: a = 3.561 Å and c = 5.875 Å (Wyckoff, Crystal Structures, volume 1, 1963; COD 9009121). The relaxed volume is 5.5% smaller. Only the cell is compared, since that entry's coordinates are uncertain."], "notes_on_the_results": {"notes": ["Relaxed TiCl₂: space group P-3m1, 3 atoms in the primitive cell, 20.32 Å³ per atom, 3.24 g/cm³", "Neighbours: Ti has 6 Cl at 2.45 Å and 6 Ti at 3.21 Å [TiCl₆ octahedron, angles 82 to 98°]. Cl has 3 Ti at 2.45 Å.", "The strongest bonds, judged by their lengths, form layers, and the shortest contact between those is Cl–Cl at 4.08 Å.", "DFT ends in this structure both from the starting structure and from a learned potential's guess.", "Formation energy: −1.550 eV per atom, from ω-Ti (space group P6/mmm; PBEsol puts this form 14 meV per atom lower than hcp Ti) and Cl₂ molecules.", "Magnetism: no moments.", "No state is clearly lower than this one, of those found from five collinear starts. On the structure relaxed from parallel spins, rougher runs with fewer k-points give the states these energies in meV per Ti, by the share of Ti–Ti pairs that are opposed: all at 6.78 Å (0.2 μB on Ti), −5.6; no moments, 0. With each relaxed and with the full k-points, the lowest of them lies 0.1 meV per Ti below this state, which is too little to count.", "Band gap (PBEsol): none, so it is a metal. The density of states at the Fermi level, averaged over about 0.1 eV, is 0.68 per eV per atom."]}, "run_times": {"this_calculation": ["VASP, PBEsol single point, 8 runs (light settings): from 11 s (3 atoms, 243 k-points) to 60 s (6 atoms, 128 k-points, spin-polarised) on 16 vCPUs (AMD EPYC), summing to 3.2 min.", "The learned potential PET-OMat, finite-difference Hessian to precondition DFT's relaxation, 10 runs: from 5 s (3 atoms) to 6 s (6 atoms) on 4 vCPUs (AMD EPYC), summing to 58 s.", "VASP, PBEsol relaxation, 10 runs: from 25 s (3 atoms, 405 k-points, 3 steps) to 4.0 min (3 atoms, 144 k-points, spin-polarised, 10 steps) on 16 vCPUs, summing to 21 min.", "VASP, PBEsol single point with band energies (3 atoms, 864 k-points, bands at 202 k-points): 29 s on 16 vCPUs (AMD EPYC).", "Together these used 6.7 vCPU-hours."]}}